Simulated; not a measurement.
{"material": "SrSnO₃/K₀.₅Na₀.₅NbO₃ on K₀.₅Na₀.₅NbO₃(001)", "family": "junctions of perovskite oxides", "design": {"substrate": "K0.5Na0.5NbO3", "face": "001", "first": "SrSnO3", "second": "K0.5Na0.5NbO3"}, "junction": "SrSnO₃/K₀.₅Na₀.₅NbO₃ on K₀.₅Na₀.₅NbO₃(001)", "structure": "perovskite", "substrate": "K₀.₅Na₀.₅NbO₃", "face": "(001)", "method": {"program": "dft", "version": "0.2.0 for most permittivities and relaxations of superlattices", "settings": "PAW at 520 eV. Each layer is relaxed in r²SCAN as a strained bulk crystal. Its band edges are those of a dielectric-dependent hybrid, which is PBE0 with its share of exact exchange set once to the inverse of the layer's electronic permittivity in r²SCAN. r²SCAN adds the shifts from a finer k-mesh and from spin–orbit coupling. The potentials at the atoms of an r²SCAN superlattice line up the two layers, whose middles are held while the interfaces relax, and the barriers are the mean of its two interfaces'."}, "check_against_measurements": {"summary": "The barrier for holes was compared with five measured junctions (Schafranek et al., 2011; Treske et al., 2015; Baniecki et al., 2017; Kim et al., 2019; Hoffmann et al., 2026), which are too few for a verdict. Two of the five are photoemission values that their authors think 0.3 and 0.4 eV too small, and two more junctions were left out since laboratories disagree. Its mean error was 0.58 eV in a value, more than the measured values' mean size of 0.34 eV, and 0.43 eV in a change between two junctions, which beats predicting no change (0.73 eV) only through one of the five. Two barriers calculated as 1.1 eV were measured as 0.16 and 0.30 eV, and one calculated as −0.54 eV as 0.15 eV. HSE06, which hadn't been chosen beforehand, did better on the same five, with 0.37 eV in a value and 0.16 eV in a change. The barrier for electrons did worse than predicting no change, with a mean error of 1.2 eV on six junctions, whose values were derived from valence offsets and gaps, or from tunnelling fits that their authors call underestimates (Kim et al., 2017 and 2019; Cho et al., 2021). Alloys and the gaps are unchecked.", "properties": {"barrier for holes": {"bar": "missed, with too few cases, an error in a change of 0.43 eV, against a bar of 0.35 and 0.73 for predicting no change, and an error in a value of 0.58 eV, against a bar of 0.17", "least_change_taken_as_resolved": "0.75 eV"}}, "failed": {"barrier for electrons": "an error in a change of 0.83 eV, against a bar of 0.13 and 0.27 for predicting no change"}}, "warnings": "An alloy is one small ordered cell, the interfaces are undoped, and the atoms don't vibrate. Whether a layer could be grown, or would relax its strain, separate or take another structure, is untested. Each bulk layer keeps a centre of inversion, so a ferroelectric is calculated unpolarised. The superlattice's free planes can polarise. In five junctions with a titanate, barring their moves in the plane changed the r²SCAN line-up by up to 0.05 eV. Relaxed in the DFT code's r²SCAN, eleven alloys' lattice constants lay from 0.1% below to 0.8% above the interpolated ones, so an alloy's strains can be out by that much. Two B cations in equal amounts are in rock-salt order, whose gap may be far from a random alloy's. The layers share an AO plane at one interface and a BO₂ plane at the other, and the barriers are the mean of the two. Those planes leave no charge even where the cations' valences differ, so any electron gas is left out.", "definitions": "The barrier for electrons is the second layer's conduction edge less the first's, and that for holes is the first's valence edge less the second's. Of the four methods, the last is the result, and the only one that the check against measurements speaks of. The substrate only sets the lattice in the plane. Strain is positive under tension, against a lattice that in an alloy is interpolated linearly between calculated ones.", "barriers_from_the_first_layer_into_the_second_eV": {"r²SCAN": {"electrons": -0.72, "holes": -0.1}, "HSE06": {"electrons": -0.657, "holes": -0.218}, "dielectric-dependent hybrid": {"electrons": -0.832, "holes": -0.668}, "that hybrid with spin–orbit coupling": {"electrons": -0.869, "holes": -0.67}}, "calculated_alignment": "straddling (type I)", "layers": [{"material": "SrSnO₃", "is_an_ordered_model_of_an_alloy": false, "strains_along_the_cell_vectors_in_the_plane_percent": [-2.64, -2.64], "principal_strains_in_the_plane_percent": [-2.64, -2.64], "strain_along_the_growth_percent": 2.94, "mean_bonds_A": {"Sn–O": 2.042}, "mean_B_O_B_angles_degrees": {"in the plane": 154.0, "across the plane": 179.9}, "electronic_permittivity_r2scan": 3.93, "share_of_exact_exchange": 0.255, "orbitals_of_the_edges_r2scan": {"valence": {"O 2p": 0.986, "Sr 4p": 0.009}, "conduction": {"O 2s": 0.256, "O 2p": 0.146, "Sn 5s": 0.51, "Sr 4s": 0.007, "Sr 5s": 0.081}}, "gap_eV": {"r²SCAN": 2.88, "HSE06": 3.822, "dielectric-dependent hybrid": 4.6, "that hybrid with spin–orbit coupling": 4.605}, "structure_before_relaxing_A": {"symbols": ["O", "O", "O", "O", "O", "O", "O", "O", "O", "O", "O", "O", "Sn", "Sn", "Sn", "Sn", "Sr", "Sr", "Sr", "Sr"], "cell": [[5.572, 0.0, 0.0], [0.0, 5.572, 0.0], [0.0, 0.0, 8.224903]], "positions": [[1.2537, 1.5323, -0.205611], [4.0397, 1.2537, 0.205611], [1.5323, 4.3183, -0.205611], [4.3183, 4.0397, 0.205611], [0.278616, 0.0, 2.056226], [2.507384, 2.786, 2.056226], [1.5323, 1.2537, 4.318062], [4.3183, 1.5323, 3.90684], [1.2537, 4.0397, 4.318062], [4.0397, 4.3183, 3.90684], [-0.278616, 0.0, 6.168677], [3.064616, 2.786, 6.168677], [0.0, 0.0, 0.0], [2.786, 2.786, 0.0], [0.0, 0.0, 4.112451], [2.786, 2.786, 4.112451], [2.786, 0.0, 2.056226], [0.0, 2.786, 2.056226], [2.786, 0.0, 6.168677], [0.0, 2.786, 6.168677]]}, "structure_after_relaxing_A": {"symbols": ["O", "O", "O", "O", "O", "O", "O", "O", "O", "O", "O", "O", "Sn", "Sn", "Sn", "Sn", "Sr", "Sr", "Sr", "Sr"], "cell": [[5.572, 0.0, 0.0], [0.0, 5.572, 0.0], [0.0, 0.000278, 8.332242]], "positions": [[1.070901, 1.71537, 8.333849], [3.856901, 1.070908, -0.001606], [1.715099, 4.50137, 8.333849], [4.501099, 3.856908, -0.001606], [-0.002564, 7e-05, 2.083061], [2.788564, 2.78607, 2.083061], [1.715099, 1.071047, 4.164515], [4.501099, 1.715231, 4.167727], [1.070901, 3.857047, 4.164515], [3.856901, 4.501231, 4.167727], [5.574564, 0.000209, 6.249182], [2.783436, 2.786209, 6.249182], [0.0, -0.0, 0.0], [2.786, 2.786, -0.0], [-0.0, 0.000139, 4.166121], [2.786, 2.786139, 4.166121], [2.786531, 7e-05, 2.083061], [-0.000531, 2.78607, 2.083061], [2.785469, 0.000209, 6.249182], [0.000531, 2.786209, 6.249182]]}}, {"material": "K₀.₅Na₀.₅NbO₃", "is_an_ordered_model_of_an_alloy": true, "strains_along_the_cell_vectors_in_the_plane_percent": [0.0, 0.0], "principal_strains_in_the_plane_percent": [0.0, 0.0], "strain_along_the_growth_percent": 0.97, "mean_bonds_A": {"Nb–O": 1.98}, "mean_B_O_B_angles_degrees": {"in the plane": 173.0, "across the plane": 173.4}, "electronic_permittivity_r2scan": 5.57, "share_of_exact_exchange": 0.18, "orbitals_of_the_edges_r2scan": {"valence": {"O 2p": 0.995, "Nb 4d": 0.005}, "conduction": {"O 2p": 0.006, "Nb 4d": 0.994}}, "gap_eV": {"r²SCAN": 2.06, "HSE06": 2.948, "dielectric-dependent hybrid": 3.101, "that hybrid with spin–orbit coupling": 3.067}, "structure_before_relaxing_A": {"symbols": ["O", "O", "O", "O", "O", "O", "O", "O", "O", "O", "O", "O", "Nb", "Nb", "Nb", "Nb", "K", "Na", "K", "Na"], "cell": [[5.572, 0.0, 0.0], [0.0, 5.572, 0.0], [0.0, 0.0, 7.88]], "positions": [[1.2537, 1.5323, -0.197], [4.0397, 1.2537, 0.197], [1.5323, 4.3183, -0.197], [4.3183, 4.0397, 0.197], [0.2786, 0.0, 1.97], [2.5074, 2.786, 1.97], [1.2537, 1.5323, 4.137], [4.0397, 1.2537, 3.743], [1.5323, 4.3183, 4.137], [4.3183, 4.0397, 3.743], [-0.2786, 0.0, 5.91], [3.0646, 2.786, 5.91], [0.0, 0.0, 0.0], [2.786, 2.786, 0.0], [0.0, 0.0, 3.94], [2.786, 2.786, 3.94], [2.786, 0.0, 1.97], [0.0, 2.786, 1.97], [2.786, 0.0, 5.91], [0.0, 2.786, 5.91]]}, "structure_after_relaxing_A": {"symbols": ["O", "O", "O", "O", "O", "O", "O", "O", "O", "O", "O", "O", "Nb", "Nb", "Nb", "Nb", "K", "Na", "K", "Na"], "cell": [[5.572, 0.0, 0.0], [0.0, 5.572, 0.0], [0.0, 0.0, 7.956599]], "positions": [[1.310756, 1.475254, 7.843004], [4.122403, 1.33641, 0.000484], [1.449597, 4.23559, 7.956115], [4.261244, 4.096746, 0.113595], [0.06354, 0.095247, 1.98915], [2.690294, 2.723201, 1.98915], [1.310756, 1.475254, 4.091895], [4.122403, 1.33641, 3.977816], [1.449597, 4.23559, 3.978784], [4.261244, 4.096746, 3.864705], [5.50846, -0.095247, 5.96745], [2.881706, 2.848799, 5.96745], [0.0, 0.0, 0.0], [2.786, 2.786, 0.0], [0.0, 0.0, 3.9783], [2.786, 2.786, 3.9783], [2.796024, -0.009784, 1.98915], [0.016806, 2.769535, 1.98915], [2.775976, 0.009784, 5.96745], [-0.016806, 2.802465, 5.96745]]}}], "superlattice": {"thicknesses_A": {"K₀.₅Na₀.₅NbO₃": 21.9, "SrSnO₃": 27.1}, "atoms_held": [1, 3, 6, 8, 11, 14, 17, 20, 23, 26, 29, 31, 34, 36, 39, 42, 45, 48, 51, 53, 56, 59, 63, 66, 70, 73, 76, 79, 82, 85, 89, 92, 95, 98, 102, 105, 108, 111, 115, 118], "structure_before_relaxing_A": {"symbols": ["O", "O", "O", "O", "O", "O", "O", "O", "O", "O", "O", "O", "O", "O", "O", "O", "O", "O", "O", "O", "O", "O", "O", "O", "O", "O", "O", "O", "O", "O", "O", "O", "O", "Nb", "Nb", "Nb", "Nb", "Nb", "Nb", "Nb", "Nb", "Nb", "Nb", "Nb", "K", "K", "K", "Na", "Na", "Na", "K", "K", "Na", "Na", "Na", "O", "O", "O", "O", "O", "O", "O", "O", "O", "O", "O", "O", "O", "O", "O", "O", "O", "O", "O", "O", "O", "O", "O", "O", "O", "O", "O", "O", "O", "O", "O", "O", "O", "O", "O", "O", "O", "O", "O", "Sn", "Sn", "Sn", "Sn", "Sn", "Sn", "Sn", "Sn", "Sn", "Sn", "Sn", "Sn", "Sn", "Sr", "Sr", "Sr", "Sr", "Sr", "Sr", "Sr", "Sr", "Sr", "Sr", "Sr", "Sr", "Sr"], "cell": [[5.572, 0.0, 0.0], [0.0, 5.572, 0.0], [0.0, 0.000903, 48.960434]], "positions": [[1.310756, 1.476157, 48.846838], [1.310756, 1.475254, 7.843004], [1.310756, 1.475254, 15.799603], [4.122403, 1.33641, 7.957083], [4.122403, 1.33641, 15.913682], [1.449597, 4.236494, 48.959949], [1.449597, 4.23559, 7.956115], [1.449597, 4.23559, 15.912714], [4.261244, 4.096746, 8.070194], [4.261244, 4.096746, 16.026793], [0.06354, 0.095247, 1.98915], [0.06354, 0.095247, 9.945749], [0.06354, 0.095247, 17.902348], [2.690294, 2.723201, 1.98915], [2.690294, 2.723201, 9.945749], [2.690294, 2.723201, 17.902348], [1.310756, 1.475254, 4.091895], [1.310756, 1.475254, 12.048494], [1.310756, 1.475254, 20.005093], [4.122403, 1.33641, 3.977816], [4.122403, 1.33641, 11.934415], [4.122403, 1.33641, 19.891014], [1.449597, 4.23559, 3.978784], [1.449597, 4.23559, 11.935383], [1.449597, 4.23559, 19.891982], [4.261244, 4.096746, 3.864705], [4.261244, 4.096746, 11.821304], [4.261244, 4.096746, 19.777903], [5.50846, 5.476753, 5.96745], [5.50846, 5.476753, 13.924049], [2.881706, 2.848799, 5.96745], [2.881706, 2.848799, 13.924049], [2.881706, 2.848799, 21.880648], [0.0, -0.0, -0.0], [0.0, 5.572, 7.956599], [0.0, 5.572, 15.913198], [2.786, 2.786, 7.956599], [2.786, 2.786, 15.913198], [0.0, 5.572, 3.9783], [0.0, 5.572, 11.934899], [0.0, 5.572, 19.891498], [2.786, 2.786, 3.9783], [2.786, 2.786, 11.934899], [2.786, 2.786, 19.891498], [2.796024, 5.562216, 1.98915], [2.796024, 5.562216, 9.945749], [2.796024, 5.562216, 17.902348], [0.016806, 2.769535, 1.98915], [0.016806, 2.769535, 9.945749], [0.016806, 2.769535, 17.902348], [2.775976, 0.009784, 5.96745], [2.775976, 0.009784, 13.924049], [5.555194, 2.802465, 5.96745], [5.555194, 2.802465, 13.924049], [5.555194, 2.802465, 21.880648], [1.070901, 1.715161, 23.965314], [1.070901, 1.715439, 32.297556], [1.070901, 1.715717, 40.629798], [3.856901, 1.070977, 23.962101], [3.856901, 1.071255, 32.294343], [3.856901, 1.071533, 40.626585], [3.856901, 1.071811, 48.958827], [1.715099, 4.501161, 23.965314], [1.715099, 4.501439, 32.297556], [1.715099, 4.501717, 40.629798], [4.501099, 3.856977, 23.962101], [4.501099, 3.857255, 32.294343], [4.501099, 3.857533, 40.626585], [4.501099, 3.857811, 48.958827], [5.569436, 5.572139, 26.046768], [5.569436, 5.572417, 34.37901], [5.569436, 5.572695, 42.711252], [2.788564, 2.786139, 26.046768], [2.788564, 2.786417, 34.37901], [2.788564, 2.786695, 42.711252], [1.715099, 1.071116, 28.128222], [1.715099, 1.071394, 36.460464], [1.715099, 1.071672, 44.792706], [4.501099, 1.7153, 28.131434], [4.501099, 1.715578, 36.463676], [4.501099, 1.715856, 44.795918], [1.070901, 3.857116, 28.128222], [1.070901, 3.857394, 36.460464], [1.070901, 3.857672, 44.792706], [3.856901, 4.5013, 28.131434], [3.856901, 4.501578, 36.463676], [3.856901, 4.501856, 44.795918], [0.002564, 5.572, 21.880647], [0.002564, 5.572278, 30.212889], [0.002564, 5.572556, 38.545131], [0.002564, 5.572834, 46.877373], [2.783436, 2.786278, 30.212889], [2.783436, 2.786556, 38.545131], [2.783436, 2.786834, 46.877373], [0.0, 5.572069, 23.963707], [0.0, 5.572347, 32.295949], [0.0, 5.572625, 40.628191], [2.786, 2.786069, 23.963707], [2.786, 2.786347, 32.295949], [2.786, 2.786625, 40.628191], [2.786, 2.786, -0.0], [0.0, 5.572208, 28.129828], [0.0, 5.572486, 36.46207], [0.0, 5.572764, 44.794312], [2.786, 2.786208, 28.129828], [2.786, 2.786486, 36.46207], [2.786, 2.786764, 44.794312], [2.786531, 5.572139, 26.046768], [2.786531, 5.572417, 34.37901], [2.786531, 5.572695, 42.711252], [5.571469, 2.786139, 26.046768], [5.571469, 2.786417, 34.37901], [5.571469, 2.786695, 42.711252], [2.785469, 5.572, 21.880647], [2.785469, 5.572278, 30.212889], [2.785469, 5.572556, 38.545131], [2.785469, 5.572834, 46.877373], [0.000531, 2.786278, 30.212889], [0.000531, 2.786556, 38.545131], [0.000531, 2.786834, 46.877373]]}, "structure_after_relaxing_A": {"symbols": ["O", "O", "O", "O", "O", "O", "O", "O", "O", "O", "O", "O", "O", "O", "O", "O", "O", "O", "O", "O", "O", "O", "O", "O", "O", "O", "O", "O", "O", "O", "O", "O", "O", "Nb", "Nb", "Nb", "Nb", "Nb", "Nb", "Nb", "Nb", "Nb", "Nb", "Nb", "K", "K", "K", "Na", "Na", "Na", "K", "K", "Na", "Na", "Na", "O", "O", "O", "O", "O", "O", "O", "O", "O", "O", "O", "O", "O", "O", "O", "O", "O", "O", "O", "O", "O", "O", "O", "O", "O", "O", "O", "O", "O", "O", "O", "O", "O", "O", "O", "O", "O", "O", "O", "Sn", "Sn", "Sn", "Sn", "Sn", "Sn", "Sn", "Sn", "Sn", "Sn", "Sn", "Sn", "Sn", "Sr", "Sr", "Sr", "Sr", "Sr", "Sr", "Sr", "Sr", "Sr", "Sr", "Sr", "Sr", "Sr"], "cell": [[5.572, 0.0, 0.0], [0.0, 5.572, 0.0], [0.0, 0.000903, 48.960434]], "positions": [[1.194713, 1.542268, 48.761479], [1.310756, 1.475254, 7.843004], [1.252367, 1.514354, 15.768234], [4.122403, 1.33641, 7.957083], [4.068399, 1.317905, 15.921466], [1.579268, 4.388106, 48.821464], [1.449597, 4.23559, 7.956115], [1.419122, 4.243268, 15.925027], [4.261244, 4.096746, 8.070194], [4.232718, 4.102362, 16.050232], [0.063659, 0.105087, 1.963107], [0.06354, 0.095247, 9.945749], [0.080642, 0.165961, 17.907725], [2.641261, 2.712533, 2.025004], [2.690294, 2.723201, 9.945749], [2.629109, 2.701079, 17.91003], [1.230015, 1.527121, 4.110118], [1.310756, 1.475254, 12.048494], [1.275372, 1.537162, 20.109307], [4.05411, 1.275962, 3.977275], [4.122403, 1.33641, 11.934415], [4.020841, 1.198544, 19.953484], [1.449487, 4.27046, 3.976696], [1.449597, 4.23559, 11.935383], [1.613718, 4.376677, 19.927373], [4.274656, 4.069394, 3.862816], [4.261244, 4.096746, 11.821304], [4.406464, 3.962722, 19.658296], [5.502619, 5.466671, 5.969023], [5.50846, 5.476753, 13.924049], [2.851701, 2.847308, 5.968731], [2.881706, 2.848799, 13.924049], [2.979257, 2.942481, 21.843844], [0.017585, -0.01307, 0.012534], [0.0, 5.572, 7.956599], [0.078604, 5.585903, 15.914375], [2.786, 2.786, 7.956599], [2.860695, 2.78027, 15.922587], [0.096093, 5.588931, 4.00202], [0.0, 5.572, 11.934899], [-0.103031, 5.518079, 19.899296], [2.891403, 2.775771, 3.951662], [2.786, 2.786, 11.934899], [2.696433, 2.79368, 19.916498], [2.837219, 5.535819, 1.974905], [2.796024, 5.562216, 9.945749], [2.801396, 5.554937, 17.882421], [0.130121, 2.782508, 2.046395], [0.016806, 2.769535, 9.945749], [0.041077, 2.725943, 17.835412], [2.797424, 0.006245, 5.978469], [2.775976, 0.009784, 13.924049], [5.652316, 2.835828, 5.988233], [5.555194, 2.802465, 13.924049], [5.443066, 2.831392, 22.003121], [1.105231, 1.672878, 23.675267], [1.070901, 1.715439, 32.297556], [1.066707, 1.719654, 40.612784], [3.856478, 1.094221, 23.943719], [3.856901, 1.071255, 32.294343], [3.856917, 1.071588, 40.628469], [4.022702, 1.150233, 48.812772], [1.682843, 4.492544, 23.984481], [1.715099, 4.501439, 32.297556], [1.714847, 4.501312, 40.631049], [4.432988, 3.916287, 24.169373], [4.501099, 3.857255, 32.294343], [4.496453, 3.861705, 40.650417], [4.452758, 3.956667, 49.017161], [5.667897, 5.710792, 26.031554], [5.569436, 5.572417, 34.37901], [5.612197, 5.602865, 42.714069], [2.660562, 2.663452, 26.031624], [2.788564, 2.786417, 34.37901], [2.757141, 2.743878, 42.713984], [1.727514, 1.056544, 28.217034], [1.715099, 1.071394, 36.460464], [1.705553, 1.078979, 44.870166], [4.501625, 1.711074, 28.126086], [4.501099, 1.715578, 36.463676], [4.502691, 1.710419, 44.803924], [1.075863, 3.857217, 28.108978], [1.070901, 3.857394, 36.460464], [1.073862, 3.855669, 44.801279], [3.879693, 4.476474, 28.027407], [3.856901, 4.501578, 36.463676], [3.853918, 4.504931, 44.723417], [-0.116981, 5.362646, 21.845198], [-0.037857, 5.539292, 30.207029], [0.002564, 5.572556, 38.545131], [-0.064318, 5.483967, 46.887743], [2.80922, 2.829341, 30.206951], [2.783436, 2.786556, 38.545131], [2.875329, 2.860123, 46.869034], [-0.022247, 5.575838, 23.950676], [0.0, 5.572347, 32.295949], [0.001053, 5.575185, 40.629024], [2.772008, 2.799126, 23.9501], [2.786, 2.786347, 32.295949], [2.783042, 2.785272, 40.628449], [2.803905, 2.769448, -0.01127], [0.01099, 5.575193, 28.116798], [0.0, 5.572486, 36.46207], [-0.002715, 5.566108, 44.797609], [2.782524, 2.77224, 28.116624], [2.786, 2.786486, 36.46207], [2.791516, 2.788311, 44.795373], [2.787345, 5.570635, 26.030077], [2.786531, 5.572417, 34.37901], [2.771148, 5.587236, 42.708471], [5.588921, 2.766984, 26.032691], [5.571469, 2.786417, 34.37901], [5.571586, 2.78578, 42.715448], [2.669607, 5.644019, 21.96721], [2.813333, 5.544235, 30.210089], [2.785469, 5.572556, 38.545131], [2.797649, 5.559575, 46.866737], [0.005977, 2.783436, 30.20355], [0.000531, 2.786556, 38.545131], [-0.000226, 2.788308, 46.890602]]}}, "run_times": ["r²SCAN relaxation of a strained layer in the DFT code, 4 runs (20 atoms): 43 to 85 s each on 16 vCPUs (AMD EPYC, Intel Xeon).", "r²SCAN bands and permittivity of a strained layer in the DFT code, 2 runs (20 atoms): 48 to 72 s each on 16 vCPUs (AMD EPYC).", "r²SCAN, HSE06, dielectric-dependent hybrid and spin–orbit levels of a strained layer in the DFT code, 2 runs (20 atoms): 106 to 171 s each on 16 vCPUs (AMD EPYC, Intel Xeon).", "r²SCAN relaxation of the superlattice (120 atoms): 484 s on 16 vCPUs (Intel Xeon)."]}